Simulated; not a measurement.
{"series": "On ZnF₂(110) with one added ZnF₂ unit, one Zn atom takes one OCH₃ after another", "what_changes": "their number", "about": "These values are gathered from the members' own records, and the series may have further members that aren't given here. A pair of members is compared in the methods that have both. The methods disagree on it if two put it in opposite orders, each by more than any stated margin, and it's otherwise too close to tell if one is within that margin. Signs are counted likewise. A percentage is null where the mean size is within the margin. Agreement between methods doesn't show that they're right.", "quantities": [{"quantity": "the energy to take up the last ligand from its acid, in eV", "methods_and_checks": ["A model of a step in thermal atomic layer etching. Materials and reagents are varied systematically, so this pair needn't be a known or workable etch. Each value is the energy of its equation's right side less the left, so a large positive one is a very unfavourable step. What isn't in square brackets is a gas. Each gas is the one written molecule, though some would condense or form dimers, as those of Al and Ga do strongly. Plane-wave PAW DFT, with no zero-point terms. Learned potentials proposed the structures, r²SCAN+rVV10 converged them, and any other method is a single point on those. RPBE has no dispersion term, so can put a state that dispersion binds, as it does a large adsorbed molecule, far too high. This sort missed our check against the temperatures at which chlorosilanes and TiCl₄ begin to etch fluoride powders, which tests only an order. Over 17 cases, the energy of an atom's whole removal from one flat face in r²SCAN+rVV10 put 28 of 38 like pairs (74%) in the measured order, where the mark was 75% and chance gives 50%. Those cases rest on seven slabs, and no other ligand or sort of surface was tested. With two or more ligands on the atom, one search alone can miss a far lower form. "], "members": [{"member": "1", "note": "[surface] + CH₃OH → [Zn with 1 OCH₃] + HF.", "r²SCAN+rVV10": 0.09, "HSE06-D3(BJ)": 0.08, "rev-vdW-DF2": 0.03, "RPBE": 0.34, "ωB97M-V": 0.08}, {"member": "2", "note": "[Zn with 1 OCH₃] + CH₃OH → [Zn with 2 OCH₃] + HF.", "r²SCAN+rVV10": 0.16, "HSE06-D3(BJ)": 0.15, "rev-vdW-DF2": 0.11, "RPBE": 0.46, "ωB97M-V": 0.17}], "agreement": {"margin": 0.03, "all methods but RPBE": {"on_each_member's_sign": {"agree": 1, "disagree": 0, "too_close_to_tell": 1}, "on_each_pair's_order": {"agree": 1, "disagree": 0}}, "all methods": {"on_each_member's_sign": {"agree": 1, "disagree": 0, "too_close_to_tell": 1}, "on_each_pair's_order": {"agree": 1, "disagree": 0}}, "HSE06-D3(BJ) against r²SCAN+rVV10": {"on_each_member's_sign": {"agree": 2, "disagree": 0}, "on_each_pair's_order": {"agree": 1, "disagree": 0}, "mean_difference": -0.01, "mean_absolute_difference_as_percent_of_the_mean_size": 8.0, "mean_absolute_difference_in_changes_between_members_as_percent_of_their_mean_size": 0.0}, "rev-vdW-DF2 against r²SCAN+rVV10": {"on_each_member's_sign": {"agree": 1, "disagree": 0, "too_close_to_tell": 1}, "on_each_pair's_order": {"agree": 1, "disagree": 0}, "mean_difference": -0.055, "mean_absolute_difference_as_percent_of_the_mean_size": 44.0, "mean_absolute_difference_in_changes_between_members_as_percent_of_their_mean_size": 14.3}, "ωB97M-V against r²SCAN+rVV10": {"on_each_member's_sign": {"agree": 2, "disagree": 0}, "on_each_pair's_order": {"agree": 1, "disagree": 0}, "mean_difference": 0.0, "mean_absolute_difference_as_percent_of_the_mean_size": 8.0, "mean_absolute_difference_in_changes_between_members_as_percent_of_their_mean_size": 28.6}, "RPBE against r²SCAN+rVV10": {"on_each_member's_sign": {"agree": 2, "disagree": 0}, "on_each_pair's_order": {"agree": 1, "disagree": 0}, "mean_difference": 0.275, "mean_absolute_difference_as_percent_of_the_mean_size": 220.0, "mean_absolute_difference_in_changes_between_members_as_percent_of_their_mean_size": 71.4}}}, {"quantity": "the energy for the atom to leave with its ligands, in eV", "methods_and_checks": ["A model of a step in thermal atomic layer etching. Materials and reagents are varied systematically, so this pair needn't be a known or workable etch. Each value is the energy of its equation's right side less the left, so a large positive one is a very unfavourable step. What isn't in square brackets is a gas. Each gas is the one written molecule, though some would condense or form dimers, as those of Al and Ga do strongly. Plane-wave PAW DFT, with no zero-point terms. Learned potentials proposed the structures, r²SCAN+rVV10 converged them, and any other method is a single point on those. RPBE has no dispersion term, so can put a state that dispersion binds, as it does a large adsorbed molecule, far too high. This sort missed our check against the temperatures at which chlorosilanes and TiCl₄ begin to etch fluoride powders, which tests only an order. Over 17 cases, the energy of an atom's whole removal from one flat face in r²SCAN+rVV10 put 28 of 38 like pairs (74%) in the measured order, where the mark was 75% and chance gives 50%. Those cases rest on seven slabs, and no other ligand or sort of surface was tested. With two or more ligands on the atom, one search alone can miss a far lower form. "], "members": [{"member": "1", "note": "[Zn with 1 OCH₃] → [vacancy] + ZnF(OCH₃).", "r²SCAN+rVV10": 2.84, "HSE06-D3(BJ)": 2.44, "rev-vdW-DF2": 2.08, "RPBE": 0.77, "ωB97M-V": 2.71}, {"member": "2", "note": "[Zn with 2 OCH₃] → [vacancy] + Zn(OCH₃)₂.", "r²SCAN+rVV10": 3.09, "HSE06-D3(BJ)": 2.7, "rev-vdW-DF2": 2.36, "RPBE": 0.76, "ωB97M-V": 2.98}], "agreement": {"margin": 0.03, "all methods but RPBE": {"on_each_member's_sign": {"agree": 2, "disagree": 0}, "on_each_pair's_order": {"agree": 1, "disagree": 0}}, "all methods": {"on_each_member's_sign": {"agree": 2, "disagree": 0}, "on_each_pair's_order": {"agree": 0, "disagree": 0, "too_close_to_tell": 1}}, "HSE06-D3(BJ) against r²SCAN+rVV10": {"on_each_member's_sign": {"agree": 2, "disagree": 0}, "on_each_pair's_order": {"agree": 1, "disagree": 0}, "mean_difference": -0.395, "mean_absolute_difference_as_percent_of_the_mean_size": 13.3, "mean_absolute_difference_in_changes_between_members_as_percent_of_their_mean_size": 4.0}, "rev-vdW-DF2 against r²SCAN+rVV10": {"on_each_member's_sign": {"agree": 2, "disagree": 0}, "on_each_pair's_order": {"agree": 1, "disagree": 0}, "mean_difference": -0.745, "mean_absolute_difference_as_percent_of_the_mean_size": 25.1, "mean_absolute_difference_in_changes_between_members_as_percent_of_their_mean_size": 12.0}, "ωB97M-V against r²SCAN+rVV10": {"on_each_member's_sign": {"agree": 2, "disagree": 0}, "on_each_pair's_order": {"agree": 1, "disagree": 0}, "mean_difference": -0.12, "mean_absolute_difference_as_percent_of_the_mean_size": 4.0, "mean_absolute_difference_in_changes_between_members_as_percent_of_their_mean_size": 8.0}, "RPBE against r²SCAN+rVV10": {"on_each_member's_sign": {"agree": 2, "disagree": 0}, "on_each_pair's_order": {"agree": 0, "disagree": 0, "too_close_to_tell": 1}, "mean_difference": -2.2, "mean_absolute_difference_as_percent_of_the_mean_size": 74.2, "mean_absolute_difference_in_changes_between_members_as_percent_of_their_mean_size": 104.0}}}, {"quantity": "the energy of the whole removal from this site, in eV", "methods_and_checks": ["A model of a step in thermal atomic layer etching. Materials and reagents are varied systematically, so this pair needn't be a known or workable etch. Each value is the energy of its equation's right side less the left, so a large positive one is a very unfavourable step. What isn't in square brackets is a gas. Each gas is the one written molecule, though some would condense or form dimers, as those of Al and Ga do strongly. Plane-wave PAW DFT, with no zero-point terms. Learned potentials proposed the structures, r²SCAN+rVV10 converged them, and any other method is a single point on those. RPBE has no dispersion term, so can put a state that dispersion binds, as it does a large adsorbed molecule, far too high. This sort missed our check against the temperatures at which chlorosilanes and TiCl₄ begin to etch fluoride powders, which tests only an order. Over 17 cases, the energy of an atom's whole removal from one flat face in r²SCAN+rVV10 put 28 of 38 like pairs (74%) in the measured order, where the mark was 75% and chance gives 50%. Those cases rest on seven slabs, and no other ligand or sort of surface was tested. With two or more ligands on the atom, one search alone can miss a far lower form. "], "members": [{"member": "1", "note": "[surface] + CH₃OH → [vacancy] + ZnF(OCH₃) + HF.", "r²SCAN+rVV10": 2.92, "HSE06-D3(BJ)": 2.52, "rev-vdW-DF2": 2.11, "RPBE": 1.11, "ωB97M-V": 2.79}, {"member": "2", "note": "[surface] + 2 CH₃OH → [vacancy] + Zn(OCH₃)₂ + 2 HF.", "r²SCAN+rVV10": 3.34, "HSE06-D3(BJ)": 2.93, "rev-vdW-DF2": 2.5, "RPBE": 1.55, "ωB97M-V": 3.23}], "agreement": {"margin": 0.03, "all methods but RPBE": {"on_each_member's_sign": {"agree": 2, "disagree": 0}, "on_each_pair's_order": {"agree": 1, "disagree": 0}}, "all methods": {"on_each_member's_sign": {"agree": 2, "disagree": 0}, "on_each_pair's_order": {"agree": 1, "disagree": 0}}, "HSE06-D3(BJ) against r²SCAN+rVV10": {"on_each_member's_sign": {"agree": 2, "disagree": 0}, "on_each_pair's_order": {"agree": 1, "disagree": 0}, "mean_difference": -0.405, "mean_absolute_difference_as_percent_of_the_mean_size": 12.9, "mean_absolute_difference_in_changes_between_members_as_percent_of_their_mean_size": 2.4}, "rev-vdW-DF2 against r²SCAN+rVV10": {"on_each_member's_sign": {"agree": 2, "disagree": 0}, "on_each_pair's_order": {"agree": 1, "disagree": 0}, "mean_difference": -0.825, "mean_absolute_difference_as_percent_of_the_mean_size": 26.4, "mean_absolute_difference_in_changes_between_members_as_percent_of_their_mean_size": 7.1}, "ωB97M-V against r²SCAN+rVV10": {"on_each_member's_sign": {"agree": 2, "disagree": 0}, "on_each_pair's_order": {"agree": 1, "disagree": 0}, "mean_difference": -0.12, "mean_absolute_difference_as_percent_of_the_mean_size": 3.8, "mean_absolute_difference_in_changes_between_members_as_percent_of_their_mean_size": 4.8}, "RPBE against r²SCAN+rVV10": {"on_each_member's_sign": {"agree": 2, "disagree": 0}, "on_each_pair's_order": {"agree": 1, "disagree": 0}, "mean_difference": -1.8, "mean_absolute_difference_as_percent_of_the_mean_size": 57.5, "mean_absolute_difference_in_changes_between_members_as_percent_of_their_mean_size": 4.8}}}, {"quantity": "the energy of the whole removal from the bulk crystal, in eV", "methods_and_checks": ["A model of a step in thermal atomic layer etching. Materials and reagents are varied systematically, so this pair needn't be a known or workable etch. Each value is the energy of its equation's right side less the left, so a large positive one is a very unfavourable step. What isn't in square brackets is a gas. Each gas is the one written molecule, though some would condense or form dimers, as those of Al and Ga do strongly. Plane-wave PAW DFT, with no zero-point terms. Learned potentials proposed the structures, r²SCAN+rVV10 converged them, and any other method is a single point on those. RPBE has no dispersion term, so can put a state that dispersion binds, as it does a large adsorbed molecule, far too high. This sort missed our check against the temperatures at which chlorosilanes and TiCl₄ begin to etch fluoride powders, which tests only an order. Over 17 cases, the energy of an atom's whole removal from one flat face in r²SCAN+rVV10 put 28 of 38 like pairs (74%) in the measured order, where the mark was 75% and chance gives 50%. Those cases rest on seven slabs, and no other ligand or sort of surface was tested. With two or more ligands on the atom, one search alone can miss a far lower form. "], "members": [{"member": "1", "note": "[Zn's share of the crystal] + CH₃OH → ZnF(OCH₃) + HF.", "r²SCAN+rVV10": 3.21, "HSE06-D3(BJ)": 2.94, "rev-vdW-DF2": 2.5, "RPBE": 1.66, "ωB97M-V": 3.11}, {"member": "2", "note": "[Zn's share of the crystal] + 2 CH₃OH → Zn(OCH₃)₂ + 2 HF.", "r²SCAN+rVV10": 3.63, "HSE06-D3(BJ)": 3.35, "rev-vdW-DF2": 2.88, "RPBE": 2.1, "ωB97M-V": 3.55}], "agreement": {"margin": 0.03, "all methods but RPBE": {"on_each_member's_sign": {"agree": 2, "disagree": 0}, "on_each_pair's_order": {"agree": 1, "disagree": 0}}, "all methods": {"on_each_member's_sign": {"agree": 2, "disagree": 0}, "on_each_pair's_order": {"agree": 1, "disagree": 0}}, "HSE06-D3(BJ) against r²SCAN+rVV10": {"on_each_member's_sign": {"agree": 2, "disagree": 0}, "on_each_pair's_order": {"agree": 1, "disagree": 0}, "mean_difference": -0.275, "mean_absolute_difference_as_percent_of_the_mean_size": 8.0, "mean_absolute_difference_in_changes_between_members_as_percent_of_their_mean_size": 2.4}, "rev-vdW-DF2 against r²SCAN+rVV10": {"on_each_member's_sign": {"agree": 2, "disagree": 0}, "on_each_pair's_order": {"agree": 1, "disagree": 0}, "mean_difference": -0.73, "mean_absolute_difference_as_percent_of_the_mean_size": 21.3, "mean_absolute_difference_in_changes_between_members_as_percent_of_their_mean_size": 9.5}, "ωB97M-V against r²SCAN+rVV10": {"on_each_member's_sign": {"agree": 2, "disagree": 0}, "on_each_pair's_order": {"agree": 1, "disagree": 0}, "mean_difference": -0.09, "mean_absolute_difference_as_percent_of_the_mean_size": 2.6, "mean_absolute_difference_in_changes_between_members_as_percent_of_their_mean_size": 4.8}, "RPBE against r²SCAN+rVV10": {"on_each_member's_sign": {"agree": 2, "disagree": 0}, "on_each_pair's_order": {"agree": 1, "disagree": 0}, "mean_difference": -1.54, "mean_absolute_difference_as_percent_of_the_mean_size": 45.0, "mean_absolute_difference_in_changes_between_members_as_percent_of_their_mean_size": 4.8}}}, {"quantity": "the energy to take up the last ligand from another reagent, in eV", "methods_and_checks": ["A model of a step in thermal atomic layer etching. Materials and reagents are varied systematically, so this pair needn't be a known or workable etch. Each value is the energy of its equation's right side less the left, so a large positive one is a very unfavourable step. What isn't in square brackets is a gas. Each gas is the one written molecule, though some would condense or form dimers, as those of Al and Ga do strongly. Plane-wave PAW DFT, with no zero-point terms. Learned potentials proposed the structures, r²SCAN+rVV10 converged them, and any other method is a single point on those. RPBE has no dispersion term, so can put a state that dispersion binds, as it does a large adsorbed molecule, far too high. This sort missed our check against the temperatures at which chlorosilanes and TiCl₄ begin to etch fluoride powders, which tests only an order. Over 17 cases, the energy of an atom's whole removal from one flat face in r²SCAN+rVV10 put 28 of 38 like pairs (74%) in the measured order, where the mark was 75% and chance gives 50%. Those cases rest on seven slabs, and no other ligand or sort of surface was tested. With two or more ligands on the atom, one search alone can miss a far lower form. "], "members": [{"member": "1", "note": "[surface] + Si(CH₃)₃(OCH₃) → [Zn with 1 OCH₃] + SiF(CH₃)₃.", "r²SCAN+rVV10": -0.46, "HSE06-D3(BJ)": -0.43, "rev-vdW-DF2": -0.47, "RPBE": -0.27, "ωB97M-V": -0.44}, {"member": "2", "note": "[Zn with 1 OCH₃] + Si(CH₃)₃(OCH₃) → [Zn with 2 OCH₃] + SiF(CH₃)₃.", "r²SCAN+rVV10": -0.39, "HSE06-D3(BJ)": -0.36, "rev-vdW-DF2": -0.39, "RPBE": -0.16, "ωB97M-V": -0.35}], "agreement": {"margin": 0.03, "all methods but RPBE": {"on_each_member's_sign": {"agree": 2, "disagree": 0}, "on_each_pair's_order": {"agree": 1, "disagree": 0}}, "all methods": {"on_each_member's_sign": {"agree": 2, "disagree": 0}, "on_each_pair's_order": {"agree": 1, "disagree": 0}}, "HSE06-D3(BJ) against r²SCAN+rVV10": {"on_each_member's_sign": {"agree": 2, "disagree": 0}, "on_each_pair's_order": {"agree": 1, "disagree": 0}, "mean_difference": 0.03, "mean_absolute_difference_as_percent_of_the_mean_size": 7.1, "mean_absolute_difference_in_changes_between_members_as_percent_of_their_mean_size": 0.0}, "rev-vdW-DF2 against r²SCAN+rVV10": {"on_each_member's_sign": {"agree": 2, "disagree": 0}, "on_each_pair's_order": {"agree": 1, "disagree": 0}, "mean_difference": -0.005, "mean_absolute_difference_as_percent_of_the_mean_size": 1.2, "mean_absolute_difference_in_changes_between_members_as_percent_of_their_mean_size": 14.3}, "ωB97M-V against r²SCAN+rVV10": {"on_each_member's_sign": {"agree": 2, "disagree": 0}, "on_each_pair's_order": {"agree": 1, "disagree": 0}, "mean_difference": 0.03, "mean_absolute_difference_as_percent_of_the_mean_size": 7.1, "mean_absolute_difference_in_changes_between_members_as_percent_of_their_mean_size": 28.6}, "RPBE against r²SCAN+rVV10": {"on_each_member's_sign": {"agree": 2, "disagree": 0}, "on_each_pair's_order": {"agree": 1, "disagree": 0}, "mean_difference": 0.21, "mean_absolute_difference_as_percent_of_the_mean_size": 49.4, "mean_absolute_difference_in_changes_between_members_as_percent_of_their_mean_size": 57.1}}}, {"quantity": "the energy of the whole removal from this site by that reagent, in eV", "methods_and_checks": ["A model of a step in thermal atomic layer etching. Materials and reagents are varied systematically, so this pair needn't be a known or workable etch. Each value is the energy of its equation's right side less the left, so a large positive one is a very unfavourable step. What isn't in square brackets is a gas. Each gas is the one written molecule, though some would condense or form dimers, as those of Al and Ga do strongly. Plane-wave PAW DFT, with no zero-point terms. Learned potentials proposed the structures, r²SCAN+rVV10 converged them, and any other method is a single point on those. RPBE has no dispersion term, so can put a state that dispersion binds, as it does a large adsorbed molecule, far too high. This sort missed our check against the temperatures at which chlorosilanes and TiCl₄ begin to etch fluoride powders, which tests only an order. Over 17 cases, the energy of an atom's whole removal from one flat face in r²SCAN+rVV10 put 28 of 38 like pairs (74%) in the measured order, where the mark was 75% and chance gives 50%. Those cases rest on seven slabs, and no other ligand or sort of surface was tested. With two or more ligands on the atom, one search alone can miss a far lower form. "], "members": [{"member": "1", "note": "[surface] + Si(CH₃)₃(OCH₃) → [vacancy] + ZnF(OCH₃) + SiF(CH₃)₃.", "r²SCAN+rVV10": 2.38, "HSE06-D3(BJ)": 2.01, "rev-vdW-DF2": 1.61, "RPBE": 0.49, "ωB97M-V": 2.28}, {"member": "2", "note": "[surface] + 2 Si(CH₃)₃(OCH₃) → [vacancy] + Zn(OCH₃)₂ + 2 SiF(CH₃)₃.", "r²SCAN+rVV10": 2.24, "HSE06-D3(BJ)": 1.91, "rev-vdW-DF2": 1.49, "RPBE": 0.32, "ωB97M-V": 2.19}], "agreement": {"margin": 0.03, "all methods but RPBE": {"on_each_member's_sign": {"agree": 2, "disagree": 0}, "on_each_pair's_order": {"agree": 1, "disagree": 0}}, "all methods": {"on_each_member's_sign": {"agree": 2, "disagree": 0}, "on_each_pair's_order": {"agree": 1, "disagree": 0}}, "HSE06-D3(BJ) against r²SCAN+rVV10": {"on_each_member's_sign": {"agree": 2, "disagree": 0}, "on_each_pair's_order": {"agree": 1, "disagree": 0}, "mean_difference": -0.35, "mean_absolute_difference_as_percent_of_the_mean_size": 15.2, "mean_absolute_difference_in_changes_between_members_as_percent_of_their_mean_size": 28.6}, "rev-vdW-DF2 against r²SCAN+rVV10": {"on_each_member's_sign": {"agree": 2, "disagree": 0}, "on_each_pair's_order": {"agree": 1, "disagree": 0}, "mean_difference": -0.76, "mean_absolute_difference_as_percent_of_the_mean_size": 32.9, "mean_absolute_difference_in_changes_between_members_as_percent_of_their_mean_size": 14.3}, "ωB97M-V against r²SCAN+rVV10": {"on_each_member's_sign": {"agree": 2, "disagree": 0}, "on_each_pair's_order": {"agree": 1, "disagree": 0}, "mean_difference": -0.075, "mean_absolute_difference_as_percent_of_the_mean_size": 3.2, "mean_absolute_difference_in_changes_between_members_as_percent_of_their_mean_size": 35.7}, "RPBE against r²SCAN+rVV10": {"on_each_member's_sign": {"agree": 2, "disagree": 0}, "on_each_pair's_order": {"agree": 1, "disagree": 0}, "mean_difference": -1.91, "mean_absolute_difference_as_percent_of_the_mean_size": 82.5, "mean_absolute_difference_in_changes_between_members_as_percent_of_their_mean_size": 21.4}}}]}